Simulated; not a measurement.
{"material": "Al0.75Sc0.25N with Hf on 6.25% of the cation sites and compensating vacancies on 2.08% of the cation sites, as a (0001) film at +2% biaxial strain", "wanted": "its permittivity, stiffness and piezoelectric constants", "series": ["Al0.75Sc0.25N with 3 Hf on cation sites and 1 cation vacancy, in a cell of 48 formula units, as a film: the strain changes", "Al0.75Sc0.25N with 3 X on cation sites and 1 cation vacancy, in a cell of 48 formula units, as a film at +2% strain: the element X changes"], "method": "Plane-wave PAW DFT in our DFT code, at 0 K, in a neutral periodic cell of 48 formula units, Al32Sc12Hf3N48, with a smooth cutoff centred at 570 eV (510 in HSE06). Structures were searched with the learned potential PET-MAD, and relaxed on the forces of r²SCAN+rVV10. The cations are in one fixed quasi-random arrangement. Vacancies and guest anions are on the lowest sites that a search of the stress-free phase found. The film is a bulk cell with no surfaces, whose plane is held at this strain from the same composition's stress-free wurtzite phase (positive is tensile). Its height is free. Values in r²SCAN, PBEsol and LDA are each relaxed again in that functional, on its own lattice. Gaps are between the last filled and the first empty level on four k-points that include Γ, after a search for lower electronic states, and HSE06's are on the r²SCAN+rVV10 structures. Optical permittivities and Born charges are by perturbation theory, on k-points that our DFT code refines. The ions' harmonic response, the stiffness and the Berry phases are by finite differences on the k-point (¼, ¼, ¼).", "definitions": "Permittivities are relative and at fixed strain, stiffnesses are at fixed field, and piezoelectric constants are the proper ones. All are those of one domain, with no part from moving walls, hopping defects or a change of phase. Axis 3 is c, from a cation to the anion that it bonds along c, and the tensors are averaged about it. d33f = e33/C33 and e31f = e31 − e33·C13/C33 are a clamped film's, kt² = e33²/(e33² + ε₀·ε33·C33), and the sound speed is the longitudinal one at open circuit. Stiffnesses are the slopes of the stress in the strained state, and C13 is that of σ3. The effective polar frequency is that at which one vibration with all the Born charges' strength would give the ions' part of the permittivity. The shifts are means along axis 3, for a field or a strain along it, and linearity is tested only there. Coordinations are Hoppe's effective ones.", "known_errors": ["Mean errors of r²SCAN+rVV10 against measurements at room temperature, with marks that were set beforehand: undoped wurtzites' stiffness, 5% on 15 values (mark 10%); undoped wurtzites' piezoelectric constants, 17% on 6 values (mark 20%); undoped wurtzites' static permittivity, 8% on 5 values (mark 15%); AlScN's stiffness, 5% on 14 values (mark 10%) and 8% on 6 changes with doping (mark 50%); AlScN's piezoelectric constants e, 10% on 11 values (mark 20%) and 22% on 2 changes with doping (mark 50%); AlScN's piezoelectric constants d, 13% on 7 values (mark 30%); d33 in wurtzite alloys other than AlScN, 57% on 4 values (mark 30%), which misses; their gain in d33, 37% on 6 changes with doping (mark 50%); AlN alloys' coupling, 36% on 7 values (mark 30%) and 65% on 2 changes with doping (mark 50%), which misses; AlN alloys' sound speed, 6% on 5 values (mark 7%) and 20% on 3 changes with doping (mark 50%); AlN alloys' static permittivity, 19% on 8 values (mark 20%); wurtzites' optical permittivity, 12% on 11 values (mark 10%) and 37% on 5 changes with doping (mark 50%), which misses.", "For AlN and its alloys alone, the sizes were off by these amounts: static permittivity −35 to +15% (9 values); constants e −13 to +24% (14 values); constants d −22 to +28% (9 values); coupling −4 to +94% (7 values); stiffness −16 to +14% (19 values); optical permittivity −6 to −3% (3 values).", "Most alloys' measured values are films' or resonators', and laboratories differ by up to about half, so that error may not all be the method's. Strained films, GaN's piezoelectric constants and hosts other than AlN, GaN and ZnO weren't checked against measurements.", "Against denser k-meshes, in three alloys, the semilocal permittivities, stiffnesses and e33 moved by 0.2% at most, and the shears' e by under 2%.", "In 8 polar cells VASP, along our DFT code's patterns of shifts, differed on average by 12.6% in the ions' part of ε33, 1.2% in e33 and 0.3% in C33.", "In 12 nitride alloys, the standard deviation between two or three quasi-random arrangements was 0 to 8% in e33, 1 to 12% in d33f and 0 to 5% in ε33."], "doubts": ["Some of these results are doubtful; see the notes after them."], "phases": {"wurtzite": {"static_permittivity_33": {"r²SCAN+rVV10": 16.55, "r²SCAN": 16.48, "PBEsol": 19.53}, "static_permittivity_11": {"r²SCAN+rVV10": 9.76, "r²SCAN": 9.81, "PBEsol": 10.31}, "optical_permittivity_33": {"r²SCAN+rVV10": 5.37, "r²SCAN": 5.34, "PBEsol": 5.94}, "optical_permittivity_11": {"r²SCAN+rVV10": 5.02, "r²SCAN": 5.0, "PBEsol": 5.47}, "e33_C_per_m2": {"r²SCAN+rVV10": 3.34, "r²SCAN": 3.2, "PBEsol": 4.13}, "e31_C_per_m2": {"r²SCAN+rVV10": -0.63, "r²SCAN": -0.58, "PBEsol": -0.72}, "e15_C_per_m2": {"r²SCAN+rVV10": -0.09, "r²SCAN": -0.08, "PBEsol": -0.1}, "d33f_pm_per_V": {"r²SCAN+rVV10": 19.24, "r²SCAN": 17.95, "PBEsol": 33.05}, "e31f_C_per_m2": {"r²SCAN+rVV10": -3.05, "r²SCAN": -2.78, "PBEsol": -4.96}, "thickness_coupling_kt2_percent": {"r²SCAN+rVV10": 30.5, "r²SCAN": 28.3, "PBEsol": 44.1}, "C33_GPa": {"r²SCAN+rVV10": 173, "r²SCAN": 178, "PBEsol": 125}, "C11_GPa": {"r²SCAN+rVV10": 288, "r²SCAN": 286, "PBEsol": 275}, "C12_GPa": {"r²SCAN+rVV10": 138, "r²SCAN": 133, "PBEsol": 140}, "C13_GPa": {"r²SCAN+rVV10": 126, "r²SCAN": 123, "PBEsol": 128}, "C44_GPa": {"r²SCAN+rVV10": 120, "r²SCAN": 119, "PBEsol": 115}, "sound_speed_along_c_km_per_s": {"r²SCAN+rVV10": 8.0, "r²SCAN": 8.02, "PBEsol": 7.55}, "gap_eV": {"r²SCAN+rVV10": 2.8, "r²SCAN": 2.82, "PBEsol": 2.41, "HSE06": 3.64}, "lattice_constants_A": {"r²SCAN+rVV10": [3.339, 4.802], "r²SCAN": [3.342, 4.823], "PBEsol": [3.348, 4.755]}, "no_value": {"LDA": "It had 1 of its 24 columns turn over. It ended with a mean buckling of 0.34 Å, 2 columns flat, and its atoms 0.14 Å rms sideways from their sites."}, "what_explains_them_in_r²SCAN+rVV10": {"c_over_a": 1.438, "mean_u": 0.4158, "least_and_most_buckling_of_a_column_A": [0.05, 0.52], "volume_per_cation_site_A3": 23.18, "density_g_per_cm3": 3.896, "by_element": {"Al": {"coordination": 4.0, "bond_A": 1.916, "bader_charge_e": 2.49, "born_charge_11_33_e": [2.65, 2.83], "shift_against_N_pm_per_MV_per_cm": 0.37, "shift_against_N_pm_per_percent_of_strain": 1.62}, "Sc": {"coordination": 4.2, "bond_A": 2.11, "bader_charge_e": 1.9, "born_charge_11_33_e": [2.98, 3.46], "shift_against_N_pm_per_MV_per_cm": 0.6, "shift_against_N_pm_per_percent_of_strain": 1.98}, "Hf": {"coordination": 4.5, "bond_A": 2.099, "bader_charge_e": 2.37, "born_charge_11_33_e": [3.63, 4.61], "shift_against_N_pm_per_MV_per_cm": 0.64, "shift_against_N_pm_per_percent_of_strain": 1.69}, "N": {"coordination": 3.7, "bond_A": 1.959, "bader_charge_e": -2.28, "born_charge_11_33_e": [-2.74, -3.04]}}, "mean_stress_in_the_plane_GPa": 5.6, "vacancies'_and_guest_anions'_sites": [{"what": "cation vacancy", "bonded_sites": ["N", "N", "N", "N"], "nearest_dopant_A": 3.1}], "effective_polar_frequency_11_33_per_cm": [589, 423], "ions'_part_of_the_permittivity_33": {"linear": 11.18, "between fields of ±1 MV/cm": 11.17}, "with_the_ions_clamped": {"e33_C_per_m2": -0.27, "C33_GPa": 353}, "ions'_part_of_e33_C_per_m2": {"linear": 3.6, "between strains of ±0.5%": 3.62}}, "second_code": {"method": "VASP 6.6.1, in r²SCAN+rVV10 at 600 eV on a shifted 2×2×2 k-mesh, from its own forces, stresses and Berry phases at our DFT code's structure, with the ions free only along our DFT code's patterns of shifts", "ions'_part_of_the_permittivity_33": {"our DFT code": 11.18, "VASP": 10.85}, "e33_C_per_m2": {"our DFT code": 3.34, "VASP": 3.32}, "C33_GPa": {"our DFT code": 173, "VASP": 174}}}}, "changes": {"from": "Al0.75Sc0.25N with Hf on 6.25% of the cation sites and compensating vacancies on 2.08% of the cation sites, as a (0001) film at 0% biaxial strain", "the wurtzite phase's static permittivity along c": {"r²SCAN+rVV10": 1.65, "r²SCAN": 1.5, "PBEsol": 3.41, "methods_agree_on_the_sign": "yes"}, "the wurtzite phase's e33, in C/m²": {"r²SCAN+rVV10": 0.62, "r²SCAN": 0.53, "PBEsol": 1.2, "methods_agree_on_the_sign": "yes"}, "the wurtzite phase's d33 with its plane clamped, in pm/V": {"r²SCAN+rVV10": 6.85, "r²SCAN": 5.77, "PBEsol": 17.81, "methods_agree_on_the_sign": "yes"}, "the wurtzite phase's thickness coupling kt², in %": {"r²SCAN+rVV10": 10.2, "r²SCAN": 8.6, "PBEsol": 20.3, "methods_agree_on_the_sign": "yes"}, "the wurtzite phase's C33, in GPa": {"r²SCAN+rVV10": -46, "r²SCAN": -41, "PBEsol": -67, "methods_agree_on_the_sign": "yes"}}, "r²SCAN+rVV10_structure_of_the_wurtzite_phase": {"cell_A": [[10.017, 0.0, 0.0], [0.0, 11.567, 0.0], [0.0, 0.0, 9.604]], "fractional_positions": {"Al": "0.9987 0.0040 0.0061; 0.1609 0.2505 0.0038; 0.0002 0.1618 0.2544; 0.1645 0.4057 0.2503; 0.9965 0.0001 0.5059; 0.1516 0.2530 0.5041; 0.9963 0.1639 0.7578; 0.1645 0.4179 0.7568; 0.0007 0.4912 0.0021; 0.1572 0.9221 0.2574; 0.0071 0.4984 0.5032; 0.1589 0.7549 0.5145; 0.9918 0.6680 0.7579; 0.1590 0.9226 0.7533; 0.3301 0.1715 0.2657; 0.5029 0.4056 0.2709; 0.5072 0.2405 0.5022; 0.3328 0.4954 0.0095; 0.5017 0.7554 0.0029; 0.5074 0.9232 0.2604; 0.5110 0.7597 0.5074; 0.5014 0.9152 0.7514; 0.8394 0.2448 0.0078; 0.6670 0.1600 0.2568; 0.6733 0.9978 0.5102; 0.8385 0.2340 0.5030; 0.6741 0.1590 0.7538; 0.8338 0.7573 0.0021; 0.8337 0.9247 0.2598; 0.8319 0.7568 0.5077; 0.6746 0.6797 0.7476; 0.8424 0.9172 0.7526", "Sc": "0.1627 0.7532 0.9775; 0.3285 0.0043 0.0009; 0.4987 0.2526 0.9915; 0.3295 0.9928 0.4868; 0.3252 0.1685 0.7299; 0.5069 0.4191 0.7072; 0.3353 0.6747 0.2405; 0.3271 0.4976 0.4787; 0.3376 0.6667 0.7365; 0.6727 0.9962 0.9902; 0.8273 0.4081 0.2693; 0.6641 0.6694 0.2569", "Hf": "0.0002 0.6690 0.2418; 0.8388 0.4130 0.7152; 0.6678 0.5032 0.9776", "N": "0.9980 0.0021 0.2036; 0.1642 0.2446 0.2036; 0.0015 0.1586 0.4505; 0.1511 0.4083 0.4442; 0.0005 0.0037 0.7023; 0.1403 0.2606 0.7006; 0.9997 0.1661 0.9559; 0.1661 0.4169 0.9569; 0.0075 0.4922 0.2002; 0.1621 0.7660 0.1972; 0.0009 0.6658 0.4579; 0.1446 0.9089 0.4538; 0.0126 0.5114 0.7031; 0.1496 0.7574 0.7199; 0.9820 0.6550 0.9613; 0.1530 0.9281 0.9492; 0.3301 0.0041 0.2311; 0.4998 0.2425 0.2169; 0.3252 0.1761 0.4695; 0.4942 0.3980 0.4678; 0.3304 0.9859 0.7087; 0.5169 0.2367 0.7040; 0.3177 0.1759 0.9476; 0.4886 0.4248 0.9429; 0.3334 0.4850 0.2162; 0.5000 0.7695 0.1997; 0.3319 0.6891 0.4709; 0.5163 0.9192 0.4573; 0.3182 0.4938 0.6959; 0.5153 0.7574 0.7048; 0.3446 0.6597 0.9696; 0.4957 0.9100 0.9473; 0.6690 0.0003 0.2086; 0.8333 0.2343 0.2068; 0.6712 0.1587 0.4551; 0.8580 0.3983 0.4853; 0.6719 0.9952 0.7130; 0.8334 0.2294 0.6997; 0.6813 0.1715 0.9500; 0.8476 0.4037 0.9521; 0.6532 0.4895 0.1992; 0.8371 0.7669 0.2000; 0.6715 0.6925 0.4605; 0.8364 0.9206 0.4581; 0.6798 0.5170 0.7449; 0.8397 0.7554 0.7056; 0.6690 0.6856 0.9584; 0.8523 0.9124 0.9483"}}, "notes_on_the_results": {"doubts": ["The methods disagree widely on the wurtzite phase's d33 with its plane clamped, in pm/V: from 17.95 to 33.05."]}, "run_times": ["one phase's search with PET-MAD, and its r²SCAN+rVV10 relaxations in our DFT code (95 atoms): 389 s on 4 vCPUs (AMD EPYC).", "one phase's search with PET-MAD, and its r²SCAN+rVV10 relaxations in our DFT code (95 atoms): 400 s on 8 vCPUs (AMD EPYC).", "one phase's r²SCAN+rVV10 relaxations in our DFT code as a clamped film, with starts and steps from PET-MAD (95 atoms): 130 s on 8 vCPUs (AMD EPYC).", "r²SCAN+rVV10 relaxations and responses to fields and strains, for 1 phase, in our DFT code (95 atoms): 2,011 s on 16 vCPUs (Intel Xeon).", "the phases relaxed again in r²SCAN, in our DFT code, with steps from PET-MAD (95 atoms): 160 s on 8 vCPUs (Intel Xeon).", "r²SCAN relaxations and responses to fields and strains, for 1 phase, in our DFT code (95 atoms): 1,525 s on 16 vCPUs (Intel Xeon).", "the phases relaxed again in PBEsol, in our DFT code, with steps from PET-MAD (95 atoms): 168 s on 8 vCPUs (Intel Xeon).", "PBEsol relaxations and responses to fields and strains, for 1 phase, in our DFT code (95 atoms): 631 s on 16 vCPUs (Intel Xeon).", "the phases relaxed again in LDA, in our DFT code, with steps from PET-MAD (95 atoms): 200 s on 8 vCPUs (Intel Xeon).", "HSE06 single points in our DFT code, with a search for lower electronic states (95 atoms): 345 s on 16 vCPUs (AMD EPYC 9755)."]}